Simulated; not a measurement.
{"material": "amorphous SiO₂/largely crystalline HfO₂ with an oxide layer of 75% Sn and 25% Mg", "family": "dipole layers between amorphous silica and largely crystalline hafnia", "design": {"dopant": "Sn", "codopant": "Mg", "share": 25}, "added_cations_1e14_per_cm2": {"Mg": 1.81, "Sn": 5.44}, "method": "Learned potentials made this structure. NEP89 quenched the two films, and PET-MAD relaxed them, and then, with every mass set to 25 u, melted the middle of the stack at 5000 K, held it at 3200 K for 4.5 ps, cooled it to 1400 K in 9 ps and then to 100 K, and relaxed it. r²SCAN at 500 eV (PAW, Γ point, dipole correction) then relaxed it for up to 12 steps, towards 0.12 eV/Å. Atoms tagged 0 stayed where the potentials put them, and those tagged 2 moved as one body. The undoped stacks' and crystalline oxides' values were calculated beforehand in the DFT code, with the same PAW files. A threshold shift is the vacuum step of a blank, which is the same stack with a layer of HfO₂, less this stack's.", "check_against_measurements": "This method missed its check: for six elements, differences between mean shifts were 0.32 V off, where 0.25 was allowed and predicting no change gives 0.44. That supports a large change's direction, and not its size. The other quantities are unchecked. No measured shift was compared for Sn.", "limits": "There is no silicon channel, gate metal or fixed charge, and the layer was put at the interface by hand. The potentials have no explicit long-range electrostatics. PET-MAD's energies favour large dipoles more than r²SCAN's do, so it probably exaggerates differences between layers. The slab's free faces can set its gap. The melt's height is fixed by an assumed volume for each oxide, which the added thickness mostly repeats.", "note": "This is one small glass. Its step scatters from glass to glass by 0.6 to 1.2 V, depending on the layer, so only the mean of many is a prediction. A state's shares are as the DFT code divides it among the atoms, and another division would give other shares.", "zero_of_the_shifts": "The blank only adds HfO₂ to HfO₂, which should shift nothing, yet its vacuum step lies 0.26 ± 0.05 V from that of the stack with no layer, for an unknown cause. So the zero of these shifts is unsure by about that much, and those from the blank were mostly more negative than the measured ones. This layer's mean shift is negative from the blank and positive from the stack with no layer, so the calculation doesn't show which way it moves a threshold.", "threshold_shift_of_all_cells_V": {"mean": -0.098, "standard_error": 0.077, "cells": 116, "mean_from_the_stack_with_no_layer": 0.179}, "r2SCAN": {"vacuum_step_hafnia_less_silica_eV": -0.906, "slab_gap_eV": 2.481, "highest_filled_state_shares": {"O": 0.95, "Si": 0.0, "Hf": 0.05, "Mg": 0.0, "Sn": 0.0}, "lowest_empty_state_shares": {"O": 0.59, "Si": 0.02, "Hf": 0.05, "Mg": 0.01, "Sn": 0.33}, "threshold_shift_V": -1.0, "largest_force_left_eV_per_angstrom": 0.104, "dopants": {"Mg": {"effective_coordination_number": 3.98, "oxygen_bond_angstrom": 2.022, "share_of_its_oxygens_on_Si": 0.38, "share_of_its_oxygens_on_Hf": 0.62}, "Sn": {"effective_coordination_number": 5.0, "oxygen_bond_angstrom": 2.036, "share_of_its_oxygens_on_Si": 0.24, "share_of_its_oxygens_on_Hf": 0.6}}, "Si_O_Si_bridges": 44, "oxygens_on_one_Si": 8, "O_O_bonds": 0}, "structure_from_the_learned_potentials": {"cell_angstrom": [10.5, 10.5, 29.0], "elements": "O O O O O Si O Si O O O O Si O Si O Si O Si O O O O Si O Si Si Si O Si O O O Si O Si Si O Si Si O O Si O O Si O Si O O O O O O O Si Si O O O O Si O O O O O O Si O O Si O Hf O O O O Hf Hf O O Hf O O Hf O O Hf O Hf O O O O O Hf O Hf O O O O O O O Hf O O O Hf Hf Hf O O Hf O Hf Hf O O O Hf Hf Hf O O O O O O Hf Hf Hf O O Hf O O O O O O Hf O Mg O O O Sn O O O Sn O Sn O O O Sn Sn Mg Sn O O O", "tags": "0001011101010110011000000001011011100000001011011100110001011111101111011222212112112211212122221211222212212112211212122211112221121112111112121111111111111111111111", "positions_angstrom": [[1.98, 3.914, 7.889], [7.871, 2.614, 8.006], [5.545, 5.747, 6.51], [5.473, 8.376, 10.485], [4.013, 0.08, 5.93], [0.458, 10.398, 11.872], [3.464, 4.412, 10.494], [2.056, 4.836, 11.177], [9.98, 6.447, 5.129], [5.36, 1.988, 13.06], [4.756, 4.007, 8.278], [6.955, 0.576, 11.63], [0.583, 4.335, 8.618], [7.462, 9.709, 9.483], [4.185, 9.032, 11.207], [0.914, 9.46, 8.868], [7.845, 2.907, 6.391], [4.703, 9.206, 15.106], [2.126, 10.334, 9.446], [8.814, 4.104, 5.87], [8.344, 1.584, 5.556], [6.611, 7.559, 8.188], [1.002, 4.284, 5.475], [5.262, 9.753, 6.546], [1.362, 9.98, 6.354], [8.335, 0.04, 6.078], [10.143, 5.045, 5.969], [8.911, 4.381, 14.007], [5.351, 8.254, 5.923], [7.663, 6.93, 13.264], [1.096, 8.934, 12.296], [2.798, 0.661, 8.182], [1.73, 3.789, 12.335], [8.157, 0.116, 10.651], [5.113, 2.24, 10.364], [9.176, 7.733, 5.767], [5.084, 4.227, 6.709], [10.095, 8.07, 7.064], [2.203, 3.553, 6.3], [0.196, 9.522, 7.419], [6.27, 3.27, 6.141], [4.989, 9.603, 8.134], [5.495, 1.273, 11.625], [9.394, 0.018, 7.333], [8.703, 1.536, 10.171], [4.841, 3.818, 9.919], [2.123, 1.965, 5.996], [2.07, 7.665, 12.59], [6.734, 0.586, 14.832], [6.022, 4.612, 10.746], [6.756, 10.362, 6.418], [8.835, 9.25, 5.149], [3.615, 8.188, 12.458], [5.256, 3.861, 14.868], [10.26, 2.956, 8.791], [2.582, 0.539, 6.583], [6.294, 7.138, 6.64], [3.103, 9.202, 10.039], [7.734, 7.048, 5.959], [7.616, 8.434, 13.748], [8.444, 4.215, 10.113], [7.528, 4.822, 11.298], [7.796, 6.386, 11.699], [2.018, 6.391, 11.625], [1.434, 0.591, 10.716], [10.331, 5.324, 7.571], [4.486, 0.014, 11.768], [0.886, 4.919, 10.058], [8.769, 2.845, 9.303], [7.757, 6.868, 16.215], [3.7, 4.014, 5.892], [6.142, 8.834, 9.076], [9.7, 8.773, 15.226], [1.739, 7.369, 22.344], [5.237, 0.686, 23.871], [10.489, 0.999, 22.045], [5.236, 3.493, 23.809], [10.264, 5.664, 16.595], [8.74, 2.119, 22.339], [3.561, 3.743, 19.823], [8.517, 10.064, 19.619], [1.737, 0.686, 23.866], [6.931, 8.75, 19.648], [3.012, 3.063, 17.942], [5.24, 8.746, 23.817], [5.24, 7.37, 22.348], [0.305, 1.014, 13.033], [5.458, 10.107, 19.886], [3.49, 10.035, 23.443], [9.149, 6.058, 13.859], [10.491, 10.037, 23.441], [6.419, 6.103, 13.848], [3.488, 1.0, 22.051], [8.739, 5.934, 23.869], [5.234, 5.932, 23.871], [6.993, 8.778, 21.866], [4.844, 6.23, 18.588], [10.489, 6.252, 22.049], [1.734, 1.539, 18.308], [5.082, 7.62, 20.241], [1.737, 5.933, 23.864], [3.488, 6.253, 22.049], [1.735, 3.493, 23.804], [6.988, 6.254, 22.056], [7.064, 1.994, 18.139], [3.482, 3.523, 21.854], [10.486, 4.782, 23.433], [4.52, 6.37, 16.258], [10.488, 8.773, 21.863], [8.762, 7.484, 20.141], [8.679, 6.476, 17.989], [3.485, 4.783, 23.435], [5.238, 2.119, 22.342], [8.21, 4.705, 18.642], [6.529, 9.684, 17.488], [6.99, 10.036, 23.447], [5.139, 2.316, 19.873], [1.738, 2.118, 22.335], [8.935, 1.306, 18.55], [1.742, 8.744, 23.812], [8.737, 3.495, 23.808], [10.484, 3.524, 21.85], [6.326, 5.463, 15.709], [7.578, 9.466, 15.661], [10.285, 8.853, 19.794], [8.563, 2.336, 20.219], [6.987, 3.527, 21.856], [6.989, 1.004, 22.057], [8.74, 8.745, 23.821], [8.009, 3.938, 12.669], [1.77, 7.073, 14.08], [6.987, 4.784, 23.44], [6.942, 3.544, 19.632], [3.573, 9.055, 19.775], [8.915, 0.183, 16.668], [8.744, 0.687, 23.868], [0.242, 9.764, 16.708], [9.981, 8.123, 17.934], [4.658, 1.52, 16.413], [1.546, 0.66, 16.453], [3.084, 5.488, 19.062], [3.497, 8.777, 21.861], [9.456, 9.954, 11.346], [8.74, 7.372, 22.349], [5.455, 4.457, 17.466], [0.318, 3.789, 16.362], [7.876, 4.037, 15.209], [6.797, 7.107, 18.488], [3.887, 8.084, 18.054], [3.981, 3.463, 16.278], [1.982, 2.343, 20.182], [2.13, 3.5, 15.417], [1.716, 8.244, 20.098], [0.124, 7.026, 15.223], [10.259, 3.577, 14.363], [4.673, 0.612, 14.551], [0.34, 0.032, 18.736], [10.436, 2.501, 17.806], [5.401, 4.856, 20.04], [1.519, 2.448, 13.744], [3.499, 8.042, 16.096], [6.739, 2.641, 14.28], [5.379, 0.819, 18.26], [1.565, 8.172, 16.346], [3.352, 0.245, 18.637], [2.884, 1.031, 13.945]]}, "structure_after_r2SCAN": {"cell_angstrom": [10.5, 10.5, 29.0], "elements": "O O O O O Si O Si O O O O Si O Si O Si O Si O O O O Si O Si Si Si O Si O O O Si O Si Si O Si Si O O Si O O Si O Si O O O O O O O Si Si O O O O Si O O O O O O Si O O Si O Hf O O O O Hf Hf O O Hf O O Hf O O Hf O Hf O O O O O Hf O Hf O O O O O O O Hf O O O Hf Hf Hf O O Hf O Hf Hf O O O Hf Hf Hf O O O O O O Hf Hf Hf O O Hf O O O O O O Hf O Mg O O O Sn O O O Sn O Sn O O O Sn Sn Mg Sn O O O", "tags": "0001011101010110011000000001011011100000001011011100110001011111101111011222212112112211212122221211222212212112211212122211112221121112111112121111111111111111111111", "positions_angstrom": [[1.98, 3.914, 7.889], [7.871, 2.614, 8.006], [5.545, 5.747, 6.51], [5.472, 8.448, 10.499], [4.013, 0.08, 5.93], [0.356, 10.424, 11.845], [3.384, 4.382, 10.532], [1.958, 4.776, 11.22], [9.98, 6.447, 5.129], [5.237, 2.238, 12.87], [4.756, 4.007, 8.278], [6.879, 0.64, 11.568], [0.583, 4.335, 8.618], [7.433, 9.779, 9.43], [4.182, 9.098, 11.223], [0.914, 9.46, 8.868], [7.845, 2.907, 6.391], [4.483, 9.443, 14.886], [2.09, 10.374, 9.455], [8.814, 4.104, 5.87], [8.344, 1.584, 5.556], [6.611, 7.559, 8.188], [1.002, 4.284, 5.475], [5.262, 9.753, 6.546], [1.362, 9.98, 6.354], [8.335, 0.04, 6.078], [10.143, 5.045, 5.969], [8.695, 4.684, 13.866], [5.351, 8.254, 5.923], [7.477, 7.185, 12.952], [1.008, 8.938, 12.257], [2.798, 0.661, 8.182], [1.526, 3.678, 12.276], [8.102, 0.185, 10.616], [5.054, 2.242, 10.237], [9.176, 7.733, 5.767], [5.084, 4.227, 6.709], [10.095, 8.07, 7.064], [2.203, 3.553, 6.3], [0.196, 9.522, 7.419], [6.27, 3.27, 6.141], [4.989, 9.603, 8.134], [5.445, 1.365, 11.544], [9.394, 0.018, 7.333], [8.663, 1.634, 10.227], [4.756, 3.835, 9.898], [2.123, 1.965, 5.996], [2.014, 7.693, 12.547], [6.455, 0.804, 14.6], [5.937, 4.679, 10.644], [6.756, 10.362, 6.418], [8.835, 9.25, 5.149], [3.555, 8.206, 12.415], [5.038, 4.21, 14.595], [10.26, 2.956, 8.791], [2.582, 0.539, 6.583], [6.294, 7.138, 6.64], [3.105, 9.29, 10.062], [7.734, 7.048, 5.959], [7.335, 8.702, 13.372], [8.396, 4.321, 9.992], [7.443, 4.976, 11.122], [7.69, 6.566, 11.428], [1.936, 6.32, 11.756], [1.362, 0.615, 10.715], [10.331, 5.324, 7.571], [4.467, 0.072, 11.849], [0.862, 4.97, 10.038], [8.757, 2.899, 9.295], [7.381, 7.398, 15.889], [3.7, 4.014, 5.892], [6.142, 8.851, 9.068], [9.378, 9.153, 14.818], [1.25, 7.838, 21.929], [4.747, 1.155, 23.456], [9.999, 1.468, 21.63], [4.746, 3.962, 23.394], [9.944, 6.093, 16.367], [8.25, 2.588, 21.924], [3.129, 4.206, 19.434], [8.124, 10.518, 19.263], [1.247, 1.155, 23.452], [6.468, 9.218, 19.228], [2.707, 3.383, 17.595], [4.751, 9.215, 23.402], [4.75, 7.839, 21.933], [0.095, 0.984, 13.034], [4.945, 10.538, 19.525], [3.0, 10.504, 23.028], [8.945, 6.363, 13.67], [10.001, 10.506, 23.026], [6.232, 6.356, 13.538], [2.999, 1.47, 21.636], [8.25, 6.403, 23.454], [4.744, 6.402, 23.456], [6.503, 9.247, 21.451], [4.439, 6.649, 18.205], [9.999, 6.722, 21.634], [1.296, 2.023, 17.988], [4.61, 8.062, 19.822], [1.248, 6.402, 23.45], [2.999, 6.722, 21.634], [1.246, 3.962, 23.389], [6.498, 6.723, 21.641], [6.618, 2.406, 17.715], [2.992, 3.992, 21.439], [9.996, 5.251, 23.018], [4.197, 6.663, 15.909], [9.999, 9.242, 21.448], [8.344, 7.922, 19.693], [8.281, 6.935, 17.712], [2.995, 5.252, 23.02], [4.748, 2.588, 21.927], [7.774, 5.133, 18.207], [6.154, 10.069, 17.256], [6.5, 10.505, 23.032], [4.689, 2.745, 19.475], [1.248, 2.587, 21.92], [8.473, 1.736, 18.16], [1.252, 9.213, 23.398], [8.248, 3.964, 23.393], [9.994, 3.993, 21.436], [6.058, 5.821, 15.41], [7.26, 9.641, 15.353], [9.858, 9.304, 19.342], [8.058, 2.789, 19.799], [6.497, 3.996, 21.441], [6.499, 1.473, 21.642], [8.251, 9.214, 23.406], [7.873, 4.179, 12.528], [1.732, 7.271, 14.134], [6.497, 5.253, 23.025], [6.463, 3.996, 19.188], [3.094, 9.441, 19.335], [8.49, 0.54, 16.303], [8.254, 1.156, 23.453], [-0.143, 10.341, 16.193], [9.555, 8.592, 17.473], [4.335, 1.897, 16.053], [0.89, 1.485, 15.818], [2.644, 5.878, 18.545], [3.008, 9.246, 21.446], [9.388, 9.956, 11.262], [8.25, 7.841, 21.934], [5.161, 4.814, 17.201], [0.049, 4.236, 16.152], [7.623, 4.41, 15.059], [6.37, 7.508, 18.134], [3.454, 8.448, 17.624], [3.699, 3.873, 15.959], [1.498, 2.804, 19.778], [1.881, 3.972, 15.16], [1.251, 8.633, 19.693], [-0.138, 7.464, 15.054], [9.98, 3.814, 14.246], [4.452, 0.83, 14.269], [-0.018, 0.441, 18.231], [10.002, 2.973, 17.562], [4.918, 5.301, 19.696], [1.191, 2.49, 13.853], [3.113, 8.294, 15.655], [6.5, 2.898, 14.219], [4.932, 1.227, 17.904], [1.234, 8.811, 15.996], [2.849, 0.62, 18.169], [2.681, 1.21, 13.686]]}, "run_times": ["melt and quench of 2 cells with the learned potential PET-MAD, 64 runs (166 atoms): 2,126 to 6,181 s each on 4 vCPUs (AMD EPYC, Intel Xeon).", "r²SCAN relaxation, 127 runs (166 atoms): 137 to 1,280 s each on 16 vCPUs (AMD EPYC, Intel Xeon).", "HSE06 single point, 4 runs (166 atoms): 487 to 764 s each on 16 vCPUs (AMD EPYC, Intel Xeon)."]}